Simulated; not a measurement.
{"formula": "Ba4Pt", "space_group": "P2/m", "property": "surface energy and work function", "of": {"face": "(1 0 -1)", "termination": "Ba, with Ba at 2.92 Å beneath it as cut"}, "method": {"name": "r²SCAN+rVV10 on a slab", "program": "dft", "known_error": "In our r²SCAN tests on four faces of Fe and Ni, work functions were 0.25 to 1.0 eV too low, and Fe's mean surface energy matched measurement; other magnets' are untested."}, "notes": ["The slab was started in the crystal's magnetic order, and no other was tried at the face.", "The surface stress is rough: in our test on one face of a metal, it went from 0.8 to 1.9 N/m with the mesh and the thickness.", "Layers, chains or molecules can stay where the learned potential left them, with forces under the limit, so the outer atoms' moves are unsure.", "The cut isn't flat, but goes round some atoms.", "The cut breaks no bond between nearest neighbours.", "The slab is bare and stoichiometric. A learned potential (PET-OMat) chose its cut and starting positions, from which r²SCAN+rVV10 relaxed it. A reconstruction may have been missed, and no other thickness was tried.", "The values leave out spin–orbit coupling.", "The remaining notes are on the crystal's structure and ground state.", "r²SCAN+rVV10 can give a metal moments that are too large, or that the real one lacks, and can choose the wrong order."], "caution": "The crystal's structure or ground state is in some doubt; see the notes after the results.", "values": {"surface_energy_J_per_m2": 0.41, "work_function_eV": 2.31, "tensile_surface_stress_averaged_over_directions_N_per_m": 0.4, "outer_atoms_move_out_from_slab_middle_A": {"Ba": 0.08}}, "structure": {"cell": {"a": 7.5, "b": 4.677, "c": 7.517, "beta": 96.96}, "sites": [["Ba", "2m", 0.2584, 0, 0.7129], ["Ba", "2n", 0.2209, 0.5, 0.1956], ["Pt", "1a", 0, 0, 0]], "relaxed_in": "r²SCAN+rVV10", "starting_structure": "a calculated one from the Open Quantum Materials Database", "slab": {"atoms": 10, "thickness_A": 11.2, "surface_cell": {"a": 4.68, "b": 9.95, "gamma": 90.0}}}, "ground_state": {"method": "r²SCAN+rVV10", "program": "dft", "energy_above_hull_meV_per_atom": 0, "magnetic_order": "ferromagnetic", "kind_of_order_is_decided_in_this_method": false}, "notes_on_the_results": {"notes": ["The remaining notes are on the crystal's structure and ground state.", "The magnetic order is undecided, since no order with opposed spins was tried."]}, "run_times": {"this_property": ["The learned potential PET-OMat, first guess at the structure, which DFT may not use (5 atoms): 16 s on 4 vCPUs (Intel Xeon).", "The learned potential PET-OMat, screening and relaxations of candidate slabs, 3 runs (at most 96 atoms): from 19 s (1 face) to 75 s (12 faces) on 16 vCPUs, summing to 1.9 min.", "r²SCAN+rVV10 relaxation in a fixed cell, 3 runs (10 atoms, spin-polarised, cell with vacuum): from 86 s (40 k-points, 5 steps) to 2.2 min (32 k-points, 4 steps) on 16 vCPUs, summing to 5.2 min.", "r²SCAN+rVV10 single point, 6 runs (spin-polarised): from 46 s (10 atoms, 96 k-points, cell with vacuum) to 2.8 min (10 atoms, 72 k-points, cell with vacuum) on 16 vCPUs, summing to 10 min.", "Together these used 4.7 vCPU-hours.", "These runs were for 3 cuts of its faces together."]}}